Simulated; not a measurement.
{"formula": "K2Hg(CN)4", "space_group": "Fd-3m", "property": "relaxed structure and ground state", "method": {"name": "r²SCAN", "program": "dft", "spin_orbit_shift_from": {"band gap": "r²SCAN+SOC", "formation energy": "r²SCAN+SOC"}, "in_general": "The crystal is relaxed with density functional theory in a plane-wave PAW code, using r²SCAN, a meta-GGA functional, with spin. DFT starts from a learned potential's guess (PET-MAD or PET-OMat) where that lies near the starting structure, and from the starting structure too where the guess goes far. A few collinear magnetic orders are tried wherever a moment survives, and the relaxation keeps the starting symmetry unless such an order lowers it. All this is at 0 K, for perfectly ordered crystals, without zero-point energy, spin–orbit coupling, a Hubbard U or long-range dispersion forces."}, "structure": {"origin_choice": 2, "cell": {"a": 12.821}, "sites": [["K", "16c", 0, 0, 0], ["Hg", "8b", 0.375, 0.375, 0.375], ["C", "32e", 0.2764, 0.2764, 0.2764], ["N", "32e", 0.2241, 0.2241, 0.2241]], "relaxed_in": "r²SCAN", "starting_structure": "a calculated one from the Materials Project", "before_relaxation": {"space_group": "Fd-3m", "origin_choice": 2, "cell": {"a": 13.026}, "sites": [["K", "16c", 0, 0, 0], ["Hg", "8b", 0.375, 0.375, 0.375], ["C", "32e", 0.2771, 0.2771, 0.2771], ["N", "32e", 0.2251, 0.2251, 0.2251]]}}, "values": {"volume_Å3_per_atom": 23.95, "density_g_per_cm3": 2.41, "formation_energy_eV_per_atom": -0.01, "cohesive_energy_eV_per_atom": 4.72, "band_gap_eV": 6.34, "least_direct_gap_eV": 6.42, "formation_energy_with_spin_orbit_eV_per_atom": -0.019, "band_gap_with_spin_orbit_eV": 6.31, "magnetic_order": "none"}, "notes_on_the_results": {"notes": ["Relaxed K₂Hg(CN)₄: space group Fd-3m, 22 atoms in the primitive cell, 23.95 Å³ per atom, 2.41 g/cm³", "Neighbours: K has 6 N at 2.91 Å [KN₆ octahedron, angles 76 to 104°]. Hg has 4 C at 2.19 Å [HgC₄ tetrahedron]. C has 1 N at 1.16 Å and 1 Hg at 2.19 Å (N–C–Hg 180°). N has 1 C at 1.16 Å and 3 K at 2.91 Å.", "Formation energy: −0.010 eV per atom, from bcc K (space group Im-3m), solid Hg (space group R-3m), graphite (space group P6_3/mmc) and N₂ molecules.", "Magnetism: no moments survive from a start with parallel spins.", "Band gap (r²SCAN): 6.34 eV, indirect, from X to Γ. The least direct gap is 6.42 eV, at X.", "Band gap in r²SCAN, with spin–orbit coupling: 6.31 eV, against 6.34 eV without it. With it the least direct gap is 6.39 eV.", "In r²SCAN the coupling lowers the formation energy by 0.009 eV per atom, to −0.019."]}, "run_times": {"this_calculation": ["The learned potential PET-MAD, first guess at the structure, which DFT may not use (22 atoms): 12 s on 4 vCPUs (Intel Xeon).", "r²SCAN single point, 3 runs (22 atoms): from 5 s (16 k-points) to 12 s (16 k-points, spin-polarised) on 4 vCPUs (AMD EPYC), summing to 25 s.", "r²SCAN relaxation (22 atoms, 16 k-points, 4 steps): 10 s on 4 vCPUs (AMD EPYC).", "r²SCAN single point with band energies (22 atoms, 16 k-points, bands at 22 k-points): 16 s on 16 vCPUs (Intel Xeon).", "r²SCAN single point with band energies, 2 runs (22 atoms, 16 k-points): 8 s (bands at 11 k-points) and 11 s (bands at 18 k-points) on 4 vCPUs (AMD EPYC).", "r²SCAN+SOC single point with band energies (22 atoms, 16 k-points, bands at 9 k-points): 10 s on 16 vCPUs (AMD EPYC).", "Together these used 11 vCPU-minutes."]}}